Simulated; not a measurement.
{"formula": "Sr3BiO3Cl3", "space_group": "Pnma", "property": "Bader charges", "method": {"name": "r²SCAN, with Bader's analysis of the density", "program": "our DFT code", "known_error": "In our tests on over 100 crystals, our DFT code's and VASP's mean charges of an element differed by 0.01 e in the median, and by about 0.3 e at most, in perchlorates, where our DFT code's match a calculation with all the electrons."}, "notes": ["A Bader charge is not an oxidation state: in a salt it's usually smaller, and in an alloy it also counts how the atoms share the space.", "Our own script averages the atoms' charges, and gives any maximum of the density on a bond between two like atoms of a non-metal or metalloid to those atoms.", "The values leave out spin–orbit coupling.", "The remaining notes are on the crystal's structure and ground state.", "With spin–orbit coupling a gap in r²SCAN is usually too narrow, so it needn't be nearer the real one than the gap without."], "caution": "The crystal's structure or ground state is in some doubt; see the notes after the results.", "values": {"mean_charges_e": {"Sr": 1.63, "Bi": 1.7, "O": -1.36, "Cl": -0.84}, "mean_basin_volumes_Å3": {"Sr": 18.1, "Bi": 27.8, "O": 16.6, "Cl": 30.8}}, "structure": {"cell": {"a": 6.696, "b": 11.484, "c": 11.662}, "sites": [["Sr", "4c", 0.1533, 0.25, 0.0306], ["Sr", "8d", 0.1685, 0.0704, 0.3907], ["Bi", "4c", 0.0979, 0.25, 0.6302], ["O", "4c", 0.2927, 0.25, 0.4925], ["O", "8d", 0.0773, 0.624, 0.4501], ["Cl", "4c", 0.4154, 0.25, 0.2301], ["Cl", "8d", 0.0994, 0.5061, 0.1431]], "relaxed_in": "r²SCAN", "starting_structure": "a calculated one from the Materials Project"}, "ground_state": {"method": "r²SCAN", "program": "our DFT code", "energy_above_hull_meV_per_atom": 0, "magnetic_order": "none"}, "notes_on_the_results": {"notes": ["The remaining notes are on the crystal's structure and ground state.", "The ground state's band edges weren't searched for again with spin–orbit coupling, so its gap with that may be too wide.", "Without spin–orbit coupling, a wide gap in r²SCAN of an oxide of Bi is typically within about 10% of the measured edge of absorption."]}, "run_times": {"this_property": ["Our DFT code, r²SCAN single point with Bader charges (40 atoms, 54 k-points): 29 s on 16 vCPUs (AMD EPYC)."]}}